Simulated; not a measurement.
{"formula": "Mg2Co2Ga", "space_group": "Immm", "property": "magnetic ground state among collinear orders", "method": {"name": "r²SCAN", "program": "dft", "known_error": "On metals of V to Ni other than oxides and halides in our tests, it told rightly whether a magnet has a net moment or is an antiferromagnet in 82 of 96, made strong magnets' net moments 14% too large on average, and gave moments to 13 of 22 that have no magnetic order. Its competing phases and elements may have used any of our builds. Put on one zero, their energies agreed within 0.13 meV per atom in nine of ten, but about one magnetic run in fifty ended in another state."}, "notes": ["The moments are spins alone, and a site's is that within a sphere whose radius is about 0.4 of its atom's shortest bond.", "r²SCAN puts the magnetic metals Cr, Fe and Co too low in energy beside many of their compounds, so one that has been made can seem unstable, most of all where that element is among its competing phases.", "Plain r²SCAN's moments in the antiferromagnetic metals that we tested were about right where the measured ones are large, but 1 to 2 μB too high where those are about 2 μB or less. Plain r²SCAN also gives moments, small or large, to many metals that have no magnetic order."], "caution": "Some of these results are doubtful; see the notes after them.", "structure": {"cell": {"a": 4.058, "b": 4.886, "c": 7.768}, "sites": [["Mg", "4i", 0, 0, 0.3073], ["Co", "4g", 0, 0.2594, 0], ["Ga", "2b", 0, 0.5, 0.5]], "relaxed_in": "r²SCAN", "starting_structure": "a calculated one from the Alexandria database"}, "values": {"magnetic_order": "antiferromagnetic", "kind_of_order_is_decided_in_this_method": true, "net_moment_μB_per_formula_unit": 0.0, "site_moments_μB": {"Co": [1.37, -1.37], "Ga": [0.05, -0.05]}, "list_of_orders": [{"order": "the ground state's order (spins opposed in none of the Co–Co pairs at 2.30 Å, none at 2.58 Å, none at 3.92 Å and all at 4.48 Å)", "energy_meV_per_magnetic_atom": -19.6}, {"order": "spins opposed in none of the Co–Co pairs at 2.30 Å, none at 2.58 Å, half at 3.92 Å and 3/4 at 4.48 Å", "energy_meV_per_magnetic_atom": -17.5}, {"order": "spins opposed in none of the Co–Co pairs at 2.30 Å, none at 2.58 Å, half at 3.92 Å and 1/4 at 4.48 Å", "energy_meV_per_magnetic_atom": -10.5}, {"order": "parallel spins", "energy_meV_per_magnetic_atom": 0}, {"order": "spins opposed in all of the Co–Co pairs at 2.30 Å, none at 2.58 Å, none at 3.92 Å and half at 4.48 Å", "energy_meV_per_magnetic_atom": 118}]}, "ground_state": {"method": "r²SCAN", "program": "dft", "energy_above_hull_meV_per_atom": 136}, "notes_on_the_results": {"notes": ["By their coarse meshes of k-points, the list's energies can be several meV off.", "Another structure of this formula, one from OQMD in space group P4/mbm, lies 59 meV per atom below the crystal.", "Spins are parallel out to 4.06 Å, and opposed in all of the Co–Co pairs at 4.38 Å and in none at 4.69 Å. The spins form alternating (001) layers, 3.9 Å apart.", "This is the lowest state found from 13 collinear starts. The list's distances and energies, per Co, are from rougher runs with fewer k-points, on the structure relaxed from parallel spins. With the two compared states relaxed and with the full k-points, this state lies 44 meV per Co below parallel spins. The list leaves out further states, from +6.8 up.", "This order ends lower than in the list, after a relaxation that strains the crystal by up to 3.5% and shifts atoms by up to 0.05 Å."]}}